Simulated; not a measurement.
{"material": "Pm-3m CoAl(111) on P6₃/mcm Sc₅Si₃(0001)", "family": "joints between two conductors", "design": {"substrate": "Sc5Si3", "film": "CoAl", "fit": 1}, "method": "One abrupt interface between two stoichiometric slabs in vacuum, at 0 K, with the film strained to the substrate. Indices are on the axes of each space group's standard setting. Each crystal was relaxed beforehand in r²SCAN+rVV10 in VASP. The learned potential PET-MAD ranked its faces and endings, and with D3 chose the arrangement, and but for magnetic metals and some other magnets set the film's thinning and inner displacements and each slab's far face, which DFT holds as they are. r²SCAN+rVV10 in our DFT code (PAW, 480 eV, dipole correction) relaxed up to 6 Å on each side of the interface, and the same atoms of each slab alone, for up to three pairs of endings. The values are those of the pair with the highest work of separation less the cost of its two cuts, which is the potential's less what the bare slabs gain in DFT.", "check_against_measurements": {"summary": "The works were compared with published values for 30 pairs. The 6 pairs of solid elements, whose values rest on estimated surface energies, were 0.27 J/m² off (root mean square), but the 24 of a metal on a carbide, nitride or boride, mostly measured as liquid drops and then raised by 28% (the median by which the solid metals' calculated surface energies exceed their liquids' measured surface tensions), were 1.3 J/m² too high on average, and their differences hardly beat predicting none (1.15 against 1.26 J/m²). The work functions of 41 faces, nearly all of elements, were 0.31 eV off, and 0.11 eV too low on average. Works between other compounds, and the distance, are unchecked. About a fifth of the library was added after this comparison: most of its magnets, ordered alloys and semimetals, every crystal of over 24 atoms, and those with Pr, Nd or a noble gas.", "properties": {"work of separation": {"bar": "missed, with an error in a change of 1.18 J/m², against a bar of 0.45 and 1.44 for predicting no change", "least_change_taken_as_resolved": "1.45 J/m²"}, "contact potential": {"bar": "missed, with an error in a change of 0.41 eV, against a bar of 0.30 and 0.82 for predicting no change", "least_change_taken_as_resolved": "0.45 eV"}}}, "warnings": ["Nothing tests how far the two crystals would react in time, or whether this interface could be grown. Other faces, endings or oxygen contents can give very different values."], "substrate": {"formula": "Sc5Si3", "space_group": "P6_3/mcm", "lattice_lengths_A": [7.882, 7.882, 5.826], "face": "(0001)", "cells_in_the_ending": 1, "outer_planes_before_relaxing": "Sc₃Si₃, Sc₂ at 1.5 Å, Sc₃Si₃ at 2.9 Å", "on_the_relaxed_bare_face": "each element's outermost atom lies at a depth of 0.0 Å for Si and 0.0 Å for Sc", "bare_work_function_eV": 4.22}, "film": {"formula": "CoAl", "space_group": "Pm-3m", "lattice_lengths_A": [2.817, 2.817, 2.817], "face": "(111)", "cells_in_the_ending": 1, "outer_planes_before_relaxing": "Co, Al at 0.8 Å, Co at 1.6 Å, Al at 2.4 Å", "on_the_relaxed_bare_face": "each element's outermost atom lies at a depth of 0.0 Å for Co and 0.6 Å for Al", "note": "The lattice lengths are the unstrained crystal's, and the bare levels the strained film's.", "bare_work_function_eV": 4.49}, "fit": "4 cells of CoAl(111) on 1 of Sc₅Si₃(0001), with [1-10] along [11-20], in 53.8 Å² and 96 atoms; the film is strained by −1.1% and −1.1% in the plane and +0.5% along its normal", "values": {"work_of_separation_J_per_m2": 4.12, "shortest_distance_across_A": 2.2, "contact_potential_eV": 0.27}, "standard_errors": {"work_of_separation_J_per_m2": 0.03, "contact_potential_eV": 0.87, "shortest_distance_across_A": 0.02}, "definitions": {"work_of_separation_J_per_m2": "The energy to part the interface into two relaxed slabs, with the film still strained.", "shortest_distance_across_A": "The shortest distance between an atom of the substrate and one of the film.", "contact_potential_eV": "The film's work function less the substrate's, on the bare faces that join.", "standard_errors": "Rough allowances for tied endings, a field in a slab, charge in r²SCAN's bands or a semimetal's gap on the k-mesh. They aren't statistical, and leave out the method's own error."}, "search": ["the learned potential PET-MAD, with D3's dispersion, relaxed 64 placings of 6 pairs of endings, and has a work of separation of 4.33 J/m² for this one", "Sc₅Si₃ ends, before relaxing and in one cell of its face, in Sc₃Si₃, Sc₂ at 1.5 Å, Sc₃Si₃ at 2.9 Å", "CoAl ends, before relaxing and in one cell of its face, in Co, Al at 0.8 Å, Co at 1.6 Å, Al at 2.4 Å"], "other_endings": ["in the same DFT with Sc₅Si₃ ending in Sc₂, Sc₃Si₃ at 1.5 Å, Sc₂ at 2.9 Å, which ranks 0.07 J/m² behind: contact potential +2.02 eV and work of separation 4.05 J/m², with a bare work function of 2.47 eV for Sc₅Si₃ and Co–Si nearest across (its joined cell's furthest atom, of Si, moved 1.75 Å; less sure, for a rearranged joined cell and the start of a reaction or of mixing)", "in the same DFT with Sc₅Si₃ ending in Sc, Sc₃Si₃ at 1.5 Å, Sc₂ at 2.9 Å (the cut goes through a plane of Sc₂, and leaves it partly filled, with Sc), which ranks 0.16 J/m² behind: contact potential +1.76 eV and work of separation 3.94 J/m², with a bare work function of 2.73 eV for Sc₅Si₃ and Co–Si nearest across (its joined cell's furthest atom, of Si, moved 1.11 Å)", "another pair of endings ties with the first, in this ranking or in the potential's alone, so its values could have come first"], "bonding": "shortest distance across 2.20 Å (Co–Si, the film's atom first); contacts within 1.17 times their covalent radii and 0.7 Å of both atoms' shortest: Co–Si 13.0 per nm² at 2.20–2.44 Å, Co–Sc 16.7 per nm² at 2.39–2.92 Å, Al–Si 5.6 per nm² at 2.50–2.68 Å, Al–Sc 11.2 per nm² at 2.80–3.11 Å", "structure": {"cell_A": [[7.882, 0.0, 0.0], [-3.941, 6.826, 0.0], [0.0, 0.0, 38.4]], "symbols": "Sc Sc Sc Sc Sc Si Si Si Sc Sc Sc Sc Sc Si Si Si Sc Sc Sc Sc Sc Si Si Si Sc Sc Sc Sc Sc Si Si Si Al Co Al Co Al Co Al Co Al Co Al Co Al Co Al Co Al Co Al Co Al Co Al Co Al Co Al Co Al Co Al Co Al Co Al Co Al Co Al Co Al Co Al Co Al Co Al Co Al Co Al Co Al Co Al Co Al Co Al Co Al Co Al Co", "substrate_atoms": 32, "positions_from_the_learned_potential_A": [[0.01, 4.56, 7.39], [3.94, 2.28, 7.39], [-0.96, 1.67, 9.0], [-2.01, 6.83, 8.99], [2.98, 5.15, 8.99], [-2.36, 4.09, 8.73], [4.73, 0.0, 8.73], [1.58, 2.74, 8.73], [3.94, 2.28, 10.26], [0.0, 4.55, 10.26], [-2.98, 5.16, 11.76], [5.96, 0.0, 11.76], [0.97, 1.67, 11.76], [-1.54, 2.68, 11.71], [3.09, 0.0, 11.71], [2.4, 4.15, 11.71], [-0.08, 4.52, 13.15], [3.98, 2.33, 13.28], [6.93, 1.62, 14.38], [2.06, 0.08, 14.76], [3.0, 5.24, 14.46], [-2.37, 4.19, 14.83], [0.85, 6.73, 14.3], [1.55, 2.72, 14.49], [3.31, 2.98, 16.62], [0.18, 4.3, 16.21], [-2.37, 5.04, 17.7], [5.33, 0.16, 16.9], [0.18, 1.24, 17.56], [6.01, 2.65, 16.63], [2.8, 0.61, 17.54], [1.85, 4.7, 18.23], [-0.21, 5.86, 31.01], [1.76, 4.73, 30.15], [-0.21, 3.59, 29.48], [-0.21, 5.87, 28.55], [1.76, 4.73, 27.78], [-0.21, 3.59, 26.96], [-0.21, 5.87, 26.15], [1.76, 4.73, 25.34], [-0.21, 3.59, 24.53], [-0.21, 5.87, 23.72], [1.76, 4.73, 22.92], [-0.2, 3.59, 22.09], [-0.21, 5.86, 21.28], [1.75, 4.71, 20.51], [-0.23, 3.57, 19.52], [-0.12, 5.86, 18.86], [3.73, 5.86, 31.01], [-2.18, 4.73, 30.15], [3.73, 3.59, 29.48], [3.73, 5.87, 28.55], [-2.18, 4.73, 27.78], [3.73, 3.59, 26.96], [3.73, 5.87, 26.15], [-2.18, 4.73, 25.34], [3.73, 3.59, 24.53], [3.74, 5.87, 23.72], [-2.17, 4.72, 22.9], [3.73, 3.59, 22.1], [3.74, 5.87, 21.3], [-2.17, 4.73, 20.47], [3.79, 3.59, 19.64], [3.64, 5.88, 18.93], [1.76, 2.45, 31.01], [3.73, 1.31, 30.15], [1.76, 0.18, 29.48], [1.76, 2.45, 28.55], [3.73, 1.32, 27.78], [1.76, 0.18, 26.96], [1.76, 2.45, 26.15], [3.73, 1.31, 25.34], [1.76, 0.18, 24.53], [1.77, 2.45, 23.72], [3.74, 1.32, 22.89], [1.76, 0.18, 22.13], [1.76, 2.45, 21.28], [3.74, 1.32, 20.45], [1.75, 0.17, 19.73], [1.86, 2.48, 18.86], [5.7, 2.45, 31.01], [-0.21, 1.31, 30.15], [5.7, 0.18, 29.48], [5.71, 2.45, 28.55], [-0.21, 1.32, 27.78], [5.7, 0.18, 26.96], [5.7, 2.45, 26.15], [-0.21, 1.31, 25.34], [5.7, 0.18, 24.53], [5.7, 2.45, 23.71], [-0.21, 1.32, 22.89], [5.71, 0.18, 22.11], [5.71, 2.46, 21.26], [-0.2, 1.34, 20.45], [5.71, 0.23, 19.68], [5.7, 2.46, 18.81]], "relaxed_positions_A": [[0.01, 4.56, 7.39], [3.94, 2.28, 7.39], [-0.96, 1.67, 9.0], [-2.01, 6.83, 8.99], [2.98, 5.15, 8.99], [-2.36, 4.09, 8.73], [4.73, 0.0, 8.73], [1.58, 2.74, 8.73], [3.94, 2.28, 10.26], [0.0, 4.55, 10.26], [-2.98, 5.16, 11.76], [5.96, 0.0, 11.76], [0.97, 1.67, 11.76], [-1.54, 2.68, 11.71], [3.09, 0.0, 11.71], [2.4, 4.15, 11.71], [-0.11, 4.53, 13.15], [4.0, 2.34, 13.29], [6.95, 1.64, 14.4], [2.07, 0.12, 14.78], [3.0, 5.26, 14.46], [-2.36, 4.2, 14.87], [0.85, 6.72, 14.33], [1.56, 2.76, 14.48], [3.32, 3.03, 16.63], [0.18, 4.33, 16.21], [-2.37, 5.1, 17.73], [5.39, 0.15, 16.92], [0.19, 1.25, 17.6], [6.02, 2.66, 16.66], [2.86, 0.68, 17.6], [1.84, 4.7, 18.26], [-0.21, 5.87, 31.08], [1.76, 4.73, 30.22], [-0.21, 3.59, 29.55], [-0.21, 5.87, 28.62], [1.76, 4.73, 27.85], [-0.21, 3.59, 27.02], [-0.21, 5.87, 26.22], [1.76, 4.73, 25.41], [-0.21, 3.59, 24.6], [-0.21, 5.87, 23.77], [1.75, 4.73, 22.97], [-0.21, 3.6, 22.14], [-0.21, 5.87, 21.31], [1.74, 4.72, 20.55], [-0.22, 3.58, 19.55], [-0.12, 5.88, 18.88], [3.73, 5.87, 31.08], [-2.18, 4.73, 30.22], [3.73, 3.59, 29.55], [3.73, 5.87, 28.62], [-2.18, 4.73, 27.85], [3.73, 3.59, 27.02], [3.73, 5.87, 26.22], [-2.18, 4.73, 25.41], [3.73, 3.59, 24.6], [3.73, 5.87, 23.78], [-2.18, 4.73, 22.95], [3.73, 3.59, 22.14], [3.73, 5.87, 21.34], [-2.17, 4.73, 20.51], [3.79, 3.6, 19.65], [3.64, 5.89, 18.98], [1.76, 2.46, 31.08], [3.73, 1.32, 30.22], [1.76, 0.18, 29.55], [1.76, 2.46, 28.62], [3.73, 1.32, 27.85], [1.76, 0.18, 27.02], [1.76, 2.46, 26.22], [3.73, 1.32, 25.41], [1.76, 0.18, 24.6], [1.76, 2.45, 23.78], [3.73, 1.32, 22.94], [1.76, 0.18, 22.17], [1.76, 2.46, 21.32], [3.73, 1.33, 20.5], [1.74, 0.17, 19.78], [1.87, 2.48, 18.9], [5.7, 2.46, 31.08], [-0.21, 1.32, 30.22], [5.7, 0.18, 29.55], [5.7, 2.46, 28.62], [-0.21, 1.32, 27.85], [5.7, 0.18, 27.02], [5.7, 2.46, 26.22], [-0.21, 1.32, 25.41], [5.7, 0.18, 24.6], [5.7, 2.46, 23.77], [-0.21, 1.33, 22.95], [5.7, 0.18, 22.15], [5.71, 2.46, 21.3], [-0.2, 1.34, 20.49], [5.71, 0.25, 19.71], [5.71, 2.47, 18.84]], "largest_force_eV_per_A": 0.021}, "run_times": ["structure search with the learned potential PET-MAD and D3 (96 atoms): 232 s on 16 vCPUs (Intel Xeon).", "r²SCAN+rVV10 relaxation of a slab in our DFT code, 7 runs (32 to 96 atoms): 58 to 589 s each on 16 vCPUs (Intel Xeon).", "r²SCAN+rVV10 single point of a slab in our DFT code, 7 runs (32 to 96 atoms): 40 to 404 s each on 16 vCPUs (Intel Xeon)."]}